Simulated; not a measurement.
{"material": "amorphous SiO₂/largely crystalline HfO₂ with an oxide layer of Ba, at 10.9×10¹⁴ cations/cm²", "family": "thinner and thicker dipole layers between amorphous silica and largely crystalline hafnia", "design": {"dopant": "Ba", "codopant": null, "share": 50, "cations": 12}, "added_cations_1e14_per_cm2": {"Ba": 10.88}, "method": "Learned potentials made this structure. NEP89 quenched the two films, and PET-MAD relaxed them, and then, with every mass set to 25 u, melted the middle of the stack at 5000 K, held it at 3200 K for 4.5 ps, cooled it to 1400 K in 9 ps and then to 100 K, and relaxed it. r²SCAN at 500 eV (PAW, Γ point, dipole correction) then relaxed it for up to 12 steps, towards 0.12 eV/Å. Atoms tagged 0 stayed where the potentials put them, and those tagged 2 moved as one body. The undoped stacks' and crystalline oxides' values were calculated beforehand in the DFT code, with the same PAW files. A threshold shift is the vacuum step of a blank, which is the same stack with a layer of HfO₂, less this stack's. The blank's layer has as many cations as this one. What HSE06 adds to the blank is taken from a blank with eight. No cell was tested for whether bonds still join the silica to the hafnia.", "check_against_measurements": "At this dose the method failed its check. With La, Al and Y, mean shifts from the blank were 0.37 V off, where predicting no shift gives 0.29, though the three came out in the measured order. From the stack with no layer, which wasn't the check's zero, they were 0.20 V off. The measured values were interpolated or scaled from other doses, and the other elements and quantities are unchecked at this one. No measured shift was compared for Ba.", "limits": "There is no silicon channel, gate metal or fixed charge, and the layer was put at the interface by hand. The potentials have no explicit long-range electrostatics. PET-MAD's energies favour large dipoles more than r²SCAN's do, so it probably exaggerates differences between layers. The slab's free faces can set its gap. The melt's height is fixed by an assumed volume for each oxide, which the added thickness mostly repeats.", "note": "This is one small glass. Its step scatters from glass to glass by 0.6 to 1.2 V, depending on the layer, so only the mean of many is a prediction. A state's shares are as the DFT code divides it among the atoms, and another division would give other shares.", "zero_of_the_shifts": "The blank only adds HfO₂ to HfO₂, which should shift nothing, yet its vacuum step lies 0.41 ± 0.05 V from that of the stack with no layer, for an unknown cause. So the zero of these shifts is unsure by about that much, and those from the blank were mostly more negative than the measured ones.", "threshold_shift_of_all_cells_V": {"mean": -1.905, "standard_error": 0.092, "cells": 128, "mean_from_the_stack_with_no_layer": -1.495}, "r2SCAN": {"vacuum_step_hafnia_less_silica_eV": 0.448, "slab_gap_eV": 2.714, "highest_filled_state_shares": {"Si": 0.0, "O": 0.87, "Hf": 0.0, "Ba": 0.13}, "lowest_empty_state_shares": {"Si": 0.31, "O": 0.61, "Hf": 0.0, "Ba": 0.08}, "threshold_shift_V": -2.676, "largest_force_left_eV_per_angstrom": 0.091, "dopants": {"Ba": {"effective_coordination_number": 5.19, "oxygen_bond_angstrom": 2.662, "share_of_its_oxygens_on_Si": 0.53, "share_of_its_oxygens_on_Hf": 0.44}}, "Si_O_Si_bridges": 42, "oxygens_on_one_Si": 12, "O_O_bonds": 0}, "structure_from_the_learned_potentials": {"cell_angstrom": [10.5, 10.5, 32.0], "elements": "Si O O O O O O Si O Si O O Si O Si Si O O O O O O O Si O Si Si Si O Si O O Si O Si O O O Si Si O O O O O O Si Si O O O O O O Si Si O O O O O Si Si O O O O Si O Si O Si O Hf Hf O Hf Hf Hf O O Hf Hf O O Hf Hf O Hf O O O O O O O Hf O Hf Hf O O O Hf O O O O O O Hf O O Hf O O O Hf O O O Hf O O O Hf O Hf O O O O O O O Hf Hf O Hf Hf O O O O O O O O Ba Ba Ba Ba Ba Ba O O Ba O Ba O Ba O Ba Ba O O Ba O", "tags": "000101010101000101100110101010011100000101101001111000110010110010111110122221212221221211212122211112212211221111111222222112211121212112212111111111111111111111111111", "positions_angstrom": [[4.192, 7.309, 6.611], [10.113, 2.678, 7.287], [5.676, 0.878, 5.489], [7.625, 9.706, 15.42], [7.445, 2.252, 6.994], [4.869, 4.739, 11.962], [2.158, 2.069, 6.765], [6.967, 7.612, 11.925], [2.629, 6.923, 6.383], [9.734, 6.64, 11.65], [1.363, 6.406, 8.711], [9.663, 6.406, 13.2], [7.486, 5.762, 8.945], [6.693, 7.176, 8.832], [5.198, 10.013, 6.308], [8.32, 0.333, 10.175], [8.448, 8.192, 6.744], [7.298, 5.028, 10.394], [8.458, 5.771, 15.563], [10.499, 6.681, 6.343], [5.989, 3.708, 5.621], [7.004, 3.261, 12.276], [2.385, 5.349, 11.002], [3.377, 1.341, 7.561], [9.499, 0.168, 11.215], [1.363, 6.176, 7.083], [2.294, 3.074, 17.143], [5.959, 2.256, 6.371], [7.101, 8.783, 12.968], [1.162, 3.162, 7.447], [6.44, 9.789, 7.329], [0.545, 6.6, 15.41], [1.099, 5.988, 10.248], [0.635, 7.36, 11.083], [8.837, 1.728, 7.591], [5.156, 6.067, 6.251], [8.263, 9.516, 9.147], [6.666, 4.734, 7.991], [5.213, 7.354, 9.449], [10.406, 2.815, 15.355], [4.788, 8.552, 5.704], [2.489, 1.656, 17.958], [8.404, 7.413, 11.124], [4.737, 2.256, 7.471], [6.929, 0.852, 10.881], [1.644, 3.34, 9.002], [6.424, 5.077, 6.397], [6.324, 1.635, 12.209], [1.361, 4.031, 18.059], [4.774, 1.696, 12.323], [10.194, 1.537, 14.399], [8.926, 6.031, 8.261], [8.643, 1.626, 9.199], [3.774, 10.405, 6.977], [6.713, 9.934, 14.127], [6.501, 4.734, 11.799], [4.245, 7.67, 8.208], [7.83, 5.786, 5.896], [4.574, 5.887, 9.742], [1.404, 4.589, 6.76], [1.518, 2.774, 15.716], [9.838, 5.756, 14.77], [8.938, 6.659, 6.751], [8.978, 0.225, 6.979], [0.22, 0.095, 17.688], [2.813, 1.052, 9.058], [9.448, 2.936, 16.629], [2.52, 2.389, 10.018], [10.191, 5.26, 10.762], [3.892, 4.793, 10.678], [5.62, 7.944, 10.946], [8.029, 9.513, 7.537], [1.877, 9.61, 13.238], [9.672, 1.476, 26.085], [4.424, 9.309, 24.984], [0.925, 7.87, 26.508], [6.173, 1.474, 26.085], [2.114, 10.047, 18.063], [9.672, 6.725, 26.084], [4.32, 10.024, 22.483], [2.674, 8.193, 24.691], [7.922, 9.312, 24.987], [2.673, 6.722, 26.081], [4.558, 4.467, 22.89], [0.92, 5.43, 26.45], [0.923, 4.059, 24.982], [9.722, 5.274, 22.237], [7.918, 5.432, 26.457], [2.366, 0.621, 22.292], [8.178, 1.336, 22.124], [7.924, 2.624, 26.511], [7.734, 2.329, 19.228], [6.173, 2.945, 24.696], [4.45, 6.766, 15.747], [7.924, 7.874, 26.511], [4.422, 7.871, 26.51], [7.922, 4.062, 24.985], [2.911, 2.421, 21.487], [7.768, 8.146, 20.942], [6.261, 0.302, 22.322], [7.837, 9.412, 22.885], [2.673, 2.942, 24.69], [4.421, 2.621, 26.509], [4.262, 8.809, 20.48], [7.918, 0.183, 26.46], [9.661, 0.223, 24.5], [6.439, 4.615, 20.776], [4.428, 7.469, 18.94], [0.925, 2.621, 26.509], [2.668, 0.218, 24.499], [2.928, 4.353, 21.822], [9.504, 9.312, 20.77], [6.328, 9.608, 20.675], [5.547, 5.918, 19.45], [3.759, 4.893, 20.12], [8.077, 6.689, 22.306], [7.38, 7.106, 19.321], [0.924, 9.309, 24.983], [9.672, 8.197, 24.696], [6.168, 0.222, 24.499], [0.92, 0.18, 26.452], [4.423, 4.06, 24.982], [2.67, 5.468, 24.498], [9.377, 4.031, 20.731], [7.882, 4.209, 22.902], [6.173, 6.722, 26.084], [6.167, 5.471, 24.498], [6.31, 5.641, 22.476], [0.52, 1.417, 22.132], [0.936, 9.428, 22.829], [4.423, 0.18, 26.455], [2.6, 9.347, 16.323], [6.174, 8.196, 24.696], [5.805, 1.978, 21.476], [9.661, 5.472, 24.498], [7.612, 2.953, 21.054], [9.651, 0.016, 22.418], [9.673, 2.947, 24.696], [2.673, 1.473, 26.082], [1.058, 8.292, 20.808], [4.423, 5.429, 26.454], [1.424, 8.274, 18.872], [10.45, 6.661, 21.051], [1.025, 4.437, 22.723], [3.754, 3.629, 16.78], [4.127, 10.078, 18.892], [2.835, 7.672, 21.323], [7.076, 0.914, 13.471], [2.418, 6.348, 17.392], [0.094, 9.373, 15.099], [3.122, 1.09, 14.161], [3.444, 7.759, 13.805], [5.388, 8.757, 16.916], [8.849, 5.081, 18.116], [3.858, 3.308, 10.099], [5.138, 9.778, 14.421], [4.752, 2.35, 19.135], [6.2, 4.862, 17.981], [1.385, 9.884, 10.922], [5.636, 7.187, 21.383], [8.401, 0.77, 17.363], [10.236, 4.173, 14.374], [0.404, 2.181, 19.603], [9.834, 2.629, 12.128], [1.771, 1.993, 11.338], [2.146, 10.223, 20.551], [5.823, 4.784, 15.556], [6.779, 6.124, 12.644]]}, "structure_after_r2SCAN": {"cell_angstrom": [10.5, 10.5, 32.0], "elements": "Si O O O O O O Si O Si O O Si O Si Si O O O O O O O Si O Si Si Si O Si O O Si O Si O O O Si Si O O O O O O Si Si O O O O O O Si Si O O O O O Si Si O O O O Si O Si O Si O Hf Hf O Hf Hf Hf O O Hf Hf O O Hf Hf O Hf O O O O O O O Hf O Hf Hf O O O Hf O O O O O O Hf O O Hf O O O Hf O O O Hf O O O Hf O Hf O O O O O O O Hf Hf O Hf Hf O O O O O O O O Ba Ba Ba Ba Ba Ba O O Ba O Ba O Ba O Ba Ba O O Ba O", "tags": "000101010101000101100110101010011100000101101001111000110010110010111110122221212221221211212122211112212211221111111222222112211121212112212111111111111111111111111111", "positions_angstrom": [[4.192, 7.309, 6.611], [10.113, 2.678, 7.287], [5.676, 0.878, 5.489], [7.943, 9.778, 15.345], [7.445, 2.252, 6.994], [4.892, 4.738, 11.952], [2.158, 2.069, 6.765], [7.005, 7.624, 11.931], [2.629, 6.923, 6.383], [9.775, 6.615, 11.662], [1.363, 6.406, 8.711], [9.76, 6.323, 13.203], [7.486, 5.762, 8.945], [6.693, 7.176, 8.832], [5.198, 10.013, 6.308], [8.35, 0.331, 10.18], [8.448, 8.192, 6.744], [7.299, 5.046, 10.391], [8.996, 5.879, 15.72], [10.499, 6.681, 6.343], [5.989, 3.708, 5.621], [7.048, 3.277, 12.258], [2.41, 5.355, 10.994], [3.377, 1.341, 7.561], [9.54, 0.168, 11.204], [1.363, 6.176, 7.083], [2.7, 3.096, 17.156], [5.959, 2.256, 6.371], [7.194, 8.815, 12.938], [1.162, 3.162, 7.447], [6.44, 9.789, 7.329], [1.06, 6.629, 15.132], [1.116, 5.985, 10.254], [0.658, 7.358, 11.078], [8.837, 1.728, 7.591], [5.156, 6.067, 6.251], [8.263, 9.516, 9.147], [6.666, 4.734, 7.991], [5.213, 7.354, 9.449], [10.779, 2.807, 15.379], [4.788, 8.552, 5.704], [2.943, 1.686, 17.966], [8.443, 7.385, 11.142], [4.737, 2.256, 7.471], [6.953, 0.839, 10.866], [1.644, 3.34, 9.002], [6.424, 5.077, 6.397], [6.392, 1.643, 12.199], [1.762, 4.051, 18.07], [4.845, 1.684, 12.333], [10.588, 1.528, 14.416], [8.926, 6.031, 8.261], [8.643, 1.626, 9.199], [3.774, 10.405, 6.977], [6.929, 9.987, 14.122], [6.522, 4.746, 11.803], [4.245, 7.67, 8.208], [7.83, 5.786, 5.896], [4.58, 5.878, 9.718], [1.404, 4.589, 6.76], [1.884, 2.787, 15.752], [10.252, 5.772, 14.751], [8.938, 6.659, 6.751], [8.978, 0.225, 6.979], [0.657, 0.136, 17.799], [2.813, 1.052, 9.058], [9.789, 2.893, 16.625], [2.522, 2.391, 10.021], [10.215, 5.248, 10.746], [3.91, 4.789, 10.676], [5.648, 7.941, 10.939], [8.029, 9.513, 7.537], [1.973, 9.56, 13.291], [10.255, 1.454, 26.132], [5.007, 9.288, 25.031], [1.508, 7.849, 26.555], [6.756, 1.452, 26.132], [2.565, 10.067, 18.084], [10.255, 6.704, 26.131], [4.9, 10.029, 22.538], [3.257, 8.171, 24.738], [8.505, 9.29, 25.034], [3.257, 6.7, 26.128], [5.143, 4.459, 22.928], [1.503, 5.408, 26.497], [1.506, 4.037, 25.029], [10.314, 5.237, 22.297], [8.501, 5.41, 26.504], [2.96, 0.641, 22.373], [8.767, 1.289, 22.085], [8.507, 2.603, 26.558], [8.244, 2.408, 19.248], [6.756, 2.923, 24.743], [4.839, 6.752, 15.845], [8.507, 7.852, 26.558], [5.006, 7.849, 26.557], [8.505, 4.04, 25.032], [3.464, 2.455, 21.543], [8.283, 8.139, 21.0], [6.83, 0.293, 22.367], [8.392, 9.386, 22.924], [3.256, 2.92, 24.737], [5.004, 2.6, 26.556], [4.78, 8.91, 20.504], [8.501, 0.161, 26.507], [10.244, 0.201, 24.547], [6.983, 4.616, 20.812], [4.989, 7.52, 19.01], [1.509, 2.599, 26.556], [3.252, 0.196, 24.546], [3.484, 4.394, 21.915], [10.082, 9.224, 20.853], [6.868, 9.635, 20.688], [6.098, 5.973, 19.539], [4.263, 4.932, 20.18], [8.695, 6.648, 22.29], [7.943, 7.096, 19.364], [1.507, 9.287, 25.03], [10.255, 8.175, 24.743], [6.751, 0.2, 24.546], [1.503, 0.158, 26.499], [5.006, 4.038, 25.03], [3.253, 5.446, 24.545], [9.929, 4.018, 20.78], [8.444, 4.175, 22.942], [6.756, 6.701, 26.131], [6.75, 5.449, 24.545], [6.902, 5.63, 22.532], [1.096, 1.358, 22.181], [1.521, 9.394, 22.869], [5.007, 0.158, 26.502], [2.929, 9.347, 16.326], [6.757, 8.174, 24.743], [6.361, 1.969, 21.522], [10.244, 5.45, 24.546], [8.149, 2.947, 21.116], [10.218, -0.036, 22.476], [10.256, 2.925, 24.743], [3.256, 1.451, 26.129], [1.649, 8.268, 20.927], [5.006, 5.407, 26.501], [1.955, 8.318, 18.959], [11.215, 6.55, 21.156], [1.586, 4.36, 22.813], [4.14, 3.684, 16.768], [4.619, 10.118, 18.839], [3.45, 7.672, 21.365], [7.242, 0.968, 13.426], [2.968, 6.307, 17.659], [0.299, 9.347, 15.224], [3.308, 0.992, 14.25], [3.433, 7.631, 14.084], [5.834, 8.753, 16.91], [9.3, 4.963, 18.212], [3.864, 3.306, 10.084], [5.381, 9.848, 14.509], [5.222, 2.455, 19.198], [6.601, 4.883, 18.034], [1.449, 9.884, 11.033], [6.247, 7.206, 21.467], [8.802, 0.758, 17.5], [10.583, 4.168, 14.4], [0.953, 2.198, 19.732], [9.881, 2.585, 12.259], [1.775, 1.995, 11.335], [2.828, 10.197, 20.645], [6.244, 4.825, 15.621], [6.8, 6.136, 12.653]]}, "run_times": ["melt and quench of 2 cells with the learned potential PET-MAD, 64 runs (168 atoms): 2,013 to 5,289 s each on 4 vCPUs (AMD EPYC, Intel Xeon).", "r²SCAN relaxation, 127 runs (168 atoms): 137 to 1,746 s each on 16 vCPUs (AMD EPYC, Intel Xeon).", "HSE06 single point, 4 runs (168 atoms): 495 to 1,125 s each on 16 vCPUs (AMD EPYC, Intel Xeon).", "r²SCAN relaxation (168 atoms): 643 s on 16 vCPUs (AMD EPYC)."]}